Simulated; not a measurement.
{"formula": "Cs3KTe2O8", "space_group": "P-3m1", "property": "electric field gradients and quadrupole couplings", "method": {"name": "r²SCAN", "program": "dft", "known_error": "In our tests on 74 crystals, 83 quadrupole couplings of various elements lay typically 10% from the measured ones, and within 25% four times in five, though small ones can be far off."}, "notes": ["The gradients are for atoms at rest. Vzz is the tensor's principal value of largest size. A coupling is the size of eQVzz/h, for the isotope's tabulated quadrupole moment Q (Stone, IAEA, INDC(NDS)-0833, 2021). A site's number counts its element's sites in the structure's order.", "Spin–orbit coupling is left out, which can move the gradients at and beside Te. In our tests it moved some heavy elements' by next to nothing, and Bi's in Bi₂Se₃ by over half.", "The remaining notes are on the crystal's structure and ground state.", "The gap in r²SCAN is typically 20 to 30% too narrow, by our tests."], "structure": {"cell": {"a": 6.557, "c": 8.414}, "sites": [["Cs", "1a", 0, 0, 0], ["Cs", "2d", "1/3", "2/3", 0.337], ["K", "1b", 0, 0, 0.5], ["Te", "2d", "1/3", "2/3", 0.7835], ["O", "2d", "1/3", "2/3", 0.9989], ["O", "6i", 0.1838, 0.8162, 0.7034]], "relaxed_in": "r²SCAN", "starting_structure": "a calculated one from the Alexandria database"}, "values": {"sites": {"Cs1": {"Vzz_1e21_V_per_m2": -6.43, "asymmetry": 0.0, "isotope": "133Cs", "quadrupole_coupling_size_MHz": 0.533, "highest_NQR_line_MHz": 0.114}, "Cs2": {"Vzz_1e21_V_per_m2": 0.065, "asymmetry": 0.0, "isotope": "133Cs", "quadrupole_coupling_size_MHz": 0.0054, "highest_NQR_line_MHz": 0.0012}, "K": {"Vzz_1e21_V_per_m2": -1.04, "asymmetry": 0.0, "Vzz_axis": "along c", "isotope": "39K", "quadrupole_coupling_size_MHz": 1.52, "highest_NQR_line_MHz": 0.758}, "Te": {"Vzz_1e21_V_per_m2": -3.84, "asymmetry": 0.0}, "O1": {"Vzz_1e21_V_per_m2": 15.3, "asymmetry": 0.0, "isotope": "17O", "quadrupole_coupling_size_MHz": 9.49, "highest_NQR_line_MHz": 2.85}, "O2": {"Vzz_1e21_V_per_m2": 14.2, "asymmetry": 0.01, "isotope": "17O", "quadrupole_coupling_size_MHz": 8.79, "highest_NQR_line_MHz": 2.64}}}, "ground_state": {"method": "r²SCAN", "program": "dft", "energy_above_hull_meV_per_atom": 0, "magnetic_order": "none"}, "run_times": {"this_property": ["r²SCAN single point with electric field gradients (14 atoms, 144 k-points): 24 s on 4 vCPUs (Intel Xeon)."]}}